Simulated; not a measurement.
{"formula": "Sr6PdAu5", "space_group": "Cmmm", "property": "optical response and colour of a metal", "method": {"name": "r²SCAN", "program": "dft", "known_error": "In our tests on 21 metals, its reflectance near 633 nm missed the measured one by 4 percentage points in the median, but by 19 to 28 in copper, TiN and AuAl₂, and in an earlier test by 38 in VN."}, "notes": ["The spectrum is that of independent particles, without local fields or spin–orbit coupling. The free electrons' damping isn't calculated, but taken as 0.1 eV. The transitions between bands are smeared by 0.1 eV, and their lifetimes, which would smooth peaks and dips, are left out.", "A reflectance is a flat surface's at normal incidence, and the colour is that of its mirror reflection in daylight. They and ε are means over polarisations. The film is free-standing and has that mean ε, and the sunlight is AM1.5G. The sphere is far smaller than the wavelength, and a value for a range is a mean over photon energy. The dip is the lowest clear local minimum from 390 to 750 nm, and its place is only rough.", "r²SCAN puts the filled d bands of Au too high, so any transitions from them begin too low, in a true metal by some tenths of an eV.", "The lowest plasmon is taken as the first energy at which ε₁ rises through zero with an ε₂ under 2, or under 5 if that zero is sharp. The strongest peak of energy loss can lie far higher."], "values": {"unscreened_plasma_energy_of_free_electrons_eV": 5.34, "least_unscreened_plasma_energy_over_polarisations_eV": 5.27, "polarisation_of_plasmon_and_onset": "none, as they are those of the mean ε", "lowest_plasmon_eV": 6.95, "interband_onset_eV": null, "reflectance_percent": {"450 nm": 40, "550 nm": 45, "633 nm": 46, "650 nm": 45}, "permittivity_at_633_nm": {"ε1": -1.8, "ε2": 9.6}, "dip_in_reflectance": {"wavelength_nm": 720, "reflectance_percent": 39}, "interband_ε2": {"0.5 eV": 9.7, "0.75 eV": 4.4, "1 eV": 3.8, "1.25 eV": 3.6, "1.5 eV": 4.4, "2 eV": 8.9, "3 eV": 5.7, "5 eV": 3.9}, "plasmonic_quality_−ε1/ε2_at_633_nm": 0.18, "colour_CIELAB": {"L*": 73, "a*": -2, "b*": 5, "C*": 6}, "sunlight_absorbed_by_an_opaque_piece_percent": 41, "daylight_through_a_10_nm_film_percent": 45, "width_of_hyperbolic_range_eV": 0.0, "absorption_of_a_small_sphere_in_water_um2_per_um3": {"400 to 700 nm": 33, "700 to 1350 nm": 14}, "mean_interband_ε2_from_800_to_2500_nm": 4.4}, "structure": {"cell": {"a": 5.35, "b": 16.052, "c": 7.6}, "sites": [["Sr", "4k", 0, 0, 0.2481], ["Sr", "8n", 0, 0.3345, 0.2486], ["Pd", "2b", 0.5, 0, 0], ["Au", "2c", 0.5, 0, 0.5], ["Au", "4i", 0, 0.1647, 0], ["Au", "4j", 0, 0.1674, 0.5]], "relaxed_in": "r²SCAN", "starting_structure": "a calculated one from the Alexandria database"}, "ground_state": {"method": "r²SCAN", "program": "dft", "energy_above_hull_meV_per_atom": 65, "magnetic_order": "none"}, "notes_on_the_results": {"notes": ["The free electrons' plasma energy is 5.34 eV (5.3 along a, 5.3 along b and 5.4 along c). The mean ε₁ first rises through zero at 4.10 eV, but with an ε₂ of 4.0 that is too damped to count as a plasmon. With such a loss a zero counts only if its width is under a fifth of its energy, and this one's width is 4.05 eV. The lowest zero that is sharp, or has little loss, is the plasmon at 6.95 eV. By axis, the lowest plasmons are: none under 8 eV (a zero at 1.70 eV is too damped) along a, 6.97 eV (a zero at 1.72 eV is too damped) along b and 6.93 eV (a zero at 3.01 eV is too damped) along c.", "Up to 8 eV, the mean ε₂ of the transitions between bands has local peaks of 9.2 at 2.0 eV and 5.1 at 5.4 eV. It is already over 1 at 0.3 eV, the lowest energy that is looked at, so no onset is given. A clear window, in which it stays under 1 just above the plasmon, is looked for only where the plasmon lies under 5 eV.", "Between 0.5 and 5 eV, a small sphere of it in water absorbs with its most prominent peak at 1.55 eV, where its cross-section for each volume is 31 μm² per μm³ and ε is −3.6 + 4.8i for the polarisation that absorbs most. By 5 eV that cross-section has risen further, to 59. The sphere's plasmon needs ε₁ near −3.5 and a small ε₂.", "From 3.02 eV to 3.47 eV, ε₁ is negative for one polarisation and positive for another, and that is the widest of several such stretches. But to count as hyperbolic it has to be larger in size than ε₂ in both, and no such range is 0.05 eV wide. Within that stretch it comes nearest at 3.16 eV, where ε is −0.77 + 6.3i along a, −0.73 + 6.1i along b and 0.39 + 5.5i along c."]}, "run_times": {"this_property": ["r²SCAN single point with independent-particle optics (12 atoms, 192 k-points, 96-point k-mesh for the optics, 214 bands, k·p interpolation between the k-points): 2.1 min on 4 vCPUs (AMD EPYC)."]}}